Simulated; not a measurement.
{"material": "amorphous SiO₂/largely crystalline HfO₂ with an oxide layer of 50% V and 50% Y, at 3.6×10¹⁴ cations/cm²", "family": "thinner and thicker dipole layers between amorphous silica and largely crystalline hafnia", "design": {"dopant": "V", "codopant": "Y", "share": 50, "cations": 4}, "added_cations_1e14_per_cm2": {"V": 1.81, "Y": 1.81}, "method": "Learned potentials made this structure. NEP89 quenched the two films, and PET-MAD relaxed them, and then, with every mass set to 25 u, melted the middle of the stack at 5000 K, held it at 3200 K for 4.5 ps, cooled it to 1400 K in 9 ps and then to 100 K, and relaxed it. r²SCAN at 500 eV (PAW, Γ point, dipole correction) then relaxed it for up to 12 steps, towards 0.12 eV/Å. Atoms tagged 0 stayed where the potentials put them, and those tagged 2 moved as one body. The undoped stacks' and crystalline oxides' values were calculated beforehand in the DFT code, with the same PAW files. A threshold shift is the vacuum step of a blank, which is the same stack with a layer of HfO₂, less this stack's. The blank's layer has as many cations as this one. What HSE06 adds to the blank is taken from a blank with eight. No cell was tested for whether bonds still join the silica to the hafnia.", "check_against_measurements": "At this dose the method failed its check. With La, Al and Y, mean shifts from the blank were 0.165 V off, where predicting no shift gives 0.166, though the three came out in the measured order. From the stack with no layer, which wasn't the check's zero, they were 0.05 V off. The measured values were interpolated or scaled from other doses, and the other elements and quantities are unchecked at this one. No measured shift was compared for V. Measured with Y alone, in other stacks: −0.14 V for 0.1 nm of its oxide, and −0.22 V for 0.7 nm (Zheng et al., IEEE Transactions on Electron Devices, 2022).", "limits": "There is no silicon channel, gate metal or fixed charge, and the layer was put at the interface by hand. The potentials have no explicit long-range electrostatics. PET-MAD's energies favour large dipoles more than r²SCAN's do, so it probably exaggerates differences between layers. The slab's free faces can set its gap. The melt's height is fixed by an assumed volume for each oxide, which the added thickness mostly repeats.", "note": "This is one small glass. Its step scatters from glass to glass by 0.6 to 1.2 V, depending on the layer, so only the mean of many is a prediction. A state's shares are as the DFT code divides it among the atoms, and another division would give other shares.", "zero_of_the_shifts": "The blank only adds HfO₂ to HfO₂, which should shift nothing, yet its vacuum step lies 0.21 ± 0.05 V from that of the stack with no layer, for an unknown cause. So the zero of these shifts is unsure by about that much, and those from the blank were mostly more negative than the measured ones. This layer's mean shift is negative from the blank and positive from the stack with no layer, so the calculation doesn't show which way it moves a threshold.", "threshold_shift_of_all_cells_V": {"mean": -0.202, "standard_error": 0.075, "cells": 128, "mean_from_the_stack_with_no_layer": 0.011}, "r2SCAN": {"vacuum_step_hafnia_less_silica_eV": -0.021, "slab_gap_eV": 2.819, "highest_filled_state_shares": {"O": 0.95, "Si": 0.0, "Hf": 0.05, "Y": 0.0, "V": 0.0}, "lowest_empty_state_shares": {"O": 0.29, "Si": 0.0, "Hf": 0.03, "Y": 0.0, "V": 0.68}, "threshold_shift_V": -1.55, "largest_force_left_eV_per_angstrom": 0.116, "dopants": {"V": {"effective_coordination_number": 3.97, "oxygen_bond_angstrom": 1.705, "share_of_its_oxygens_on_Si": 0.0, "share_of_its_oxygens_on_Hf": 1.0}, "Y": {"effective_coordination_number": 4.69, "oxygen_bond_angstrom": 2.263, "share_of_its_oxygens_on_Si": 0.64, "share_of_its_oxygens_on_Hf": 0.55}}, "Si_O_Si_bridges": 43, "oxygens_on_one_Si": 10, "O_O_bonds": 0}, "structure_from_the_learned_potentials": {"cell_angstrom": [10.5, 10.5, 28.0], "elements": "O O O O O Si Si O O O O O O O Si O O Si O O O Si Si Si Si O O Si O O O Si O Si O O O O O O O Si O O O Si O Si O O Si Si O O Si O Si O O Si Si O O O Si O Si O O Si O Si Hf Hf Hf Hf Hf O O O O Hf O O Hf O Hf Hf Hf O O O O Hf O Hf O O O O O O O O O O O O O O O Hf Hf O Hf O Hf O O O Hf O Hf O O O O Hf O Hf O Hf Hf Hf O O O O O O O O O Hf Y O O O O O V O O O Y V", "tags": "111011110011111000011110100010110000011011011000010000010010110001100001212121212122212122111222111222212211211212212212111122111111212212212211111111111111", "positions_angstrom": [[10.441, 7.816, 12.468], [1.943, 7.531, 10.468], [2.018, 4.455, 10.109], [6.349, 4.383, 5.769], [6.93, 8.968, 9.297], [1.462, 7.429, 12.057], [1.565, 4.399, 11.7], [6.184, 4.969, 11.546], [3.03, 7.819, 6.122], [0.044, 4.913, 8.5], [0.389, 0.434, 9.799], [0.001, 3.827, 11.834], [2.445, 8.283, 12.995], [7.378, 7.558, 11.434], [2.059, 0.826, 10.202], [4.617, 9.996, 6.29], [5.6, 1.878, 5.776], [1.66, 4.864, 8.556], [2.139, 3.711, 7.524], [1.648, 5.844, 12.334], [8.059, 10.244, 11.463], [9.051, 3.92, 11.133], [2.437, 8.677, 9.431], [7.954, 4.515, 6.034], [7.088, 6.088, 10.779], [3.749, 8.804, 8.47], [10.024, 2.492, 7.455], [2.183, 3.877, 5.903], [5.624, 2.656, 10.378], [4.959, 3.397, 7.849], [7.609, 7.879, 14.308], [2.15, 1.896, 13.183], [3.728, 3.622, 5.473], [8.817, 10.15, 6.17], [9.662, 0.844, 5.438], [1.021, 2.878, 5.308], [1.15, 9.013, 8.468], [8.579, 5.393, 10.74], [6.494, 6.391, 9.296], [2.187, 6.271, 7.961], [2.436, 3.432, 12.661], [6.25, 3.318, 11.772], [5.723, 0.973, 8.248], [9.398, 8.628, 9.982], [2.741, 9.908, 10.434], [6.803, 7.678, 8.32], [1.872, 5.429, 5.494], [10.202, 9.527, 8.952], [5.679, 7.827, 7.151], [3.625, 3.396, 15.413], [5.149, 3.364, 6.221], [10.038, 2.383, 5.827], [9.385, 9.998, 7.671], [8.171, 4.303, 7.649], [5.798, 0.552, 6.666], [3.254, 1.728, 9.441], [9.48, 3.697, 8.397], [8.848, 3.365, 5.287], [1.594, 1.333, 11.683], [4.233, 8.568, 6.956], [7.888, 8.903, 10.632], [9.189, 2.999, 9.804], [7.244, 10.468, 6.286], [8.555, 5.945, 5.517], [9.135, 7.288, 6.236], [5.68, 2.762, 13.128], [4.857, 2.183, 9.006], [8.223, 7.359, 7.595], [0.26, 7.228, 6.414], [1.817, 6.752, 6.449], [8.934, 8.699, 5.435], [6.506, 8.786, 15.071], [0.936, 1.414, 22.276], [4.73, 5.055, 18.607], [3.531, 3.164, 21.192], [9.997, 8.313, 18.394], [8.779, 6.664, 21.168], [0.865, 4.047, 16.285], [2.414, 4.913, 20.896], [3.854, 6.834, 19.106], [7.659, 4.915, 20.884], [2.316, 2.94, 17.411], [4.902, 3.168, 22.665], [7.344, 10.158, 22.702], [6.196, 1.412, 22.288], [9.549, 9.039, 16.308], [3.532, 6.666, 21.189], [10.088, 1.674, 18.571], [8.777, 10.164, 21.167], [2.088, 3.162, 22.713], [10.292, 6.334, 14.882], [1.766, 9.552, 15.57], [1.169, 9.272, 18.518], [6.196, 4.914, 22.285], [10.146, 3.164, 22.643], [0.94, 4.912, 22.278], [6.283, 10.174, 18.655], [3.063, 6.318, 14.913], [1.071, 2.915, 18.869], [4.941, 1.42, 20.706], [4.941, 8.414, 20.705], [7.345, 6.664, 22.699], [2.087, 6.664, 22.705], [3.84, 10.198, 19.087], [7.66, 8.413, 20.881], [10.188, 1.417, 20.687], [6.248, 3.682, 18.571], [9.197, 1.23, 16.674], [10.189, 8.418, 20.688], [8.821, 3.139, 19.027], [2.994, 4.963, 17.403], [6.198, 8.412, 22.283], [9.524, 8.084, 14.262], [7.344, 3.165, 22.701], [0.94, 8.415, 22.276], [0.734, 1.69, 14.002], [3.529, 10.167, 21.188], [4.9, 10.167, 22.66], [5.067, 8.623, 14.387], [2.086, 10.165, 22.709], [0.115, 0.345, 15.504], [8.849, 6.728, 19.079], [5.195, 1.501, 18.558], [3.883, 8.572, 16.92], [10.147, 6.665, 22.643], [4.9, 6.666, 22.665], [5.281, 5.325, 16.396], [5.249, 8.284, 18.493], [1.203, 1.152, 17.088], [3.201, 8.281, 14.807], [3.771, 3.1, 18.983], [7.843, 4.958, 18.543], [8.777, 3.165, 21.168], [2.61, 10.048, 17.498], [2.413, 1.416, 20.893], [10.188, 4.912, 20.69], [6.865, 10.391, 15.051], [2.415, 8.418, 20.895], [4.939, 4.919, 20.706], [9.018, 10.18, 18.842], [10.144, 10.17, 22.642], [7.66, 1.414, 20.89], [6.386, 1.572, 16.926], [7.575, 10.459, 17.083], [9.748, 0.873, 12.098], [0.426, 6.652, 17.443], [6.298, 6.411, 18.578], [9.75, 10.081, 13.821], [6.612, 8.541, 16.714], [7.946, 3.043, 11.948], [3.756, 5.041, 15.84], [8.787, 5.014, 16.799], [3.761, 1.324, 17.063], [3.352, 1.092, 13.82], [5.145, 1.675, 14.907], [10.405, 5.46, 16.366]]}, "structure_after_r2SCAN": {"cell_angstrom": [10.5, 10.5, 28.0], "elements": "O O O O O Si Si O O O O O O O Si O O Si O O O Si Si Si Si O O Si O O O Si O Si O O O O O O O Si O O O Si O Si O O Si Si O O Si O Si O O Si Si O O O Si O Si O O Si O Si Hf Hf Hf Hf Hf O O O O Hf O O Hf O Hf Hf Hf O O O O Hf O Hf O O O O O O O O O O O O O O O Hf Hf O Hf O Hf O O O Hf O Hf O O O O Hf O Hf O Hf Hf Hf O O O O O O O O O Hf Y O O O O O V O O O Y V", "tags": "111011110011111000011110100010110000011011011000010000010010110001100001212121212122212122111222111222212211211212212212111122111111212212212211111111111111", "positions_angstrom": [[10.453, 8.081, 12.352], [1.979, 7.565, 10.44], [2.032, 4.544, 10.105], [6.349, 4.383, 5.769], [6.918, 9.0, 9.246], [1.455, 7.592, 12.018], [1.563, 4.562, 11.688], [6.176, 5.06, 11.505], [3.03, 7.819, 6.122], [0.044, 4.913, 8.5], [0.39, 0.46, 9.766], [0.007, 3.965, 11.813], [2.451, 8.523, 12.857], [7.348, 7.646, 11.401], [2.06, 0.884, 10.165], [4.617, 9.996, 6.29], [5.6, 1.878, 5.776], [1.66, 4.864, 8.556], [2.139, 3.711, 7.524], [1.586, 6.004, 12.334], [8.082, 10.347, 11.331], [9.06, 4.036, 11.124], [2.445, 8.718, 9.426], [7.954, 4.515, 6.034], [7.085, 6.173, 10.763], [3.749, 8.804, 8.47], [10.024, 2.492, 7.455], [2.183, 3.877, 5.903], [5.646, 2.704, 10.333], [4.959, 3.397, 7.849], [7.639, 8.239, 14.167], [2.174, 2.078, 13.09], [3.728, 3.622, 5.473], [8.817, 10.15, 6.17], [9.662, 0.844, 5.438], [1.021, 2.878, 5.308], [1.15, 9.013, 8.468], [8.58, 5.492, 10.696], [6.473, 6.41, 9.281], [2.187, 6.271, 7.961], [2.496, 3.594, 12.569], [6.254, 3.419, 11.701], [5.723, 0.973, 8.248], [9.374, 8.614, 9.936], [2.742, 9.973, 10.399], [6.803, 7.678, 8.32], [1.872, 5.429, 5.494], [10.202, 9.527, 8.952], [5.679, 7.827, 7.151], [3.718, 3.781, 15.183], [5.149, 3.364, 6.221], [10.038, 2.383, 5.827], [9.385, 9.998, 7.671], [8.171, 4.303, 7.649], [5.798, 0.552, 6.666], [3.258, 1.764, 9.386], [9.48, 3.697, 8.397], [8.848, 3.365, 5.287], [1.607, 1.477, 11.602], [4.233, 8.568, 6.956], [7.882, 8.969, 10.579], [9.218, 3.046, 9.829], [7.244, 10.468, 6.286], [8.555, 5.945, 5.517], [9.135, 7.288, 6.236], [5.641, 2.917, 13.039], [4.862, 2.192, 8.994], [8.223, 7.359, 7.595], [0.26, 7.228, 6.414], [1.817, 6.752, 6.449], [8.934, 8.699, 5.435], [6.547, 9.179, 14.904], [0.998, 1.878, 22.062], [4.783, 5.498, 18.399], [3.592, 3.629, 20.977], [10.08, 8.736, 18.229], [8.84, 7.128, 20.954], [0.953, 4.451, 16.066], [2.476, 5.377, 20.682], [3.904, 7.284, 18.874], [7.721, 5.379, 20.669], [2.377, 3.373, 17.205], [4.963, 3.633, 22.451], [7.405, 10.623, 22.487], [6.257, 1.877, 22.073], [9.582, 9.409, 16.151], [3.593, 7.13, 20.974], [10.146, 2.133, 18.368], [8.838, 10.628, 20.953], [2.149, 3.626, 22.498], [10.4, 6.704, 14.711], [1.772, 9.893, 15.414], [1.24, 9.711, 18.326], [6.258, 5.378, 22.071], [10.207, 3.628, 22.429], [1.002, 5.376, 22.064], [6.344, 10.608, 18.493], [3.171, 6.72, 14.728], [1.116, 3.382, 18.641], [5.002, 1.885, 20.492], [5.003, 8.879, 20.49], [7.406, 7.128, 22.485], [2.148, 7.129, 22.491], [3.89, 10.661, 18.878], [7.722, 8.878, 20.666], [10.25, 1.882, 20.472], [6.302, 4.121, 18.38], [9.24, 1.63, 16.496], [10.25, 8.882, 20.474], [8.879, 3.589, 18.814], [3.087, 5.378, 17.159], [6.259, 8.876, 22.069], [9.552, 8.427, 14.155], [7.406, 3.63, 22.487], [1.001, 8.879, 22.062], [0.752, 1.989, 13.883], [3.591, 10.632, 20.974], [4.962, 10.632, 22.446], [5.115, 9.043, 14.198], [2.147, 10.629, 22.495], [0.146, 0.69, 15.373], [8.903, 7.171, 18.867], [5.255, 1.953, 18.37], [3.954, 9.026, 16.705], [10.208, 7.13, 22.428], [4.962, 7.13, 22.45], [5.397, 5.73, 16.178], [5.31, 8.711, 18.306], [1.263, 1.57, 16.892], [3.252, 8.688, 14.641], [3.823, 3.543, 18.771], [7.897, 5.406, 18.343], [8.839, 3.629, 20.954], [2.672, 10.474, 17.299], [2.474, 1.881, 20.679], [10.25, 5.377, 20.476], [6.931, 10.774, 14.889], [2.477, 8.882, 20.681], [5.0, 5.383, 20.491], [9.078, 10.608, 18.646], [10.206, 10.634, 22.428], [7.721, 1.878, 20.676], [6.457, 1.984, 16.762], [7.631, 10.86, 16.936], [9.723, 1.074, 11.942], [0.522, 7.059, 17.278], [6.353, 6.857, 18.373], [9.794, 10.389, 13.682], [6.65, 8.951, 16.546], [7.94, 3.153, 11.908], [3.881, 5.425, 15.611], [8.876, 5.438, 16.613], [3.825, 1.75, 16.86], [3.345, 1.248, 13.75], [5.149, 1.93, 14.835], [10.501, 5.865, 16.202]]}, "run_times": ["melt and quench of 2 cells with the learned potential PET-MAD, 64 runs (156 atoms): 1,928 to 7,287 s each on 4 vCPUs (AMD EPYC, Intel Xeon).", "r²SCAN relaxation, 128 runs (156 atoms): 80 to 894 s each on 16 vCPUs (AMD EPYC, Intel Xeon).", "HSE06 single point, 4 runs (156 atoms): 507 to 569 s each on 16 vCPUs (AMD EPYC)."]}